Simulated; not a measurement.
{"formula": "Sr3Ca5", "space_group": "Cmmm", "property": "phonon-limited electrical resistivity", "method": {"name": "An attempt at harmonic phonons and their coupling to each spin's electrons by linear response in PBEsol, without spin–orbit coupling", "program": "dft", "known_error": "It leaves out magnons and disorder of the spins, and in our tests it gave 0.24 to 0.79 times the measured resistivities of seven magnets that are ordered at 300 K, and Fe's current a polarisation of 21%, against 77% measured in a film (arXiv:2412.20531)."}, "notes": ["It's in PBEsol since we don't run r²SCAN's linear response on magnets."], "caution": "The crystal's structure or ground state is in some doubt; see the notes after the results.", "structure": {"cell": {"a": 11.506, "b": 11.603, "c": 5.742}, "sites": [["Sr", "2a", 0, 0, 0], ["Sr", "4j", 0, 0.2542, 0.5], ["Ca", "2b", 0.5, 0, 0], ["Ca", "4e", 0.25, 0.25, 0], ["Ca", "4h", 0.2545, 0, 0.5]], "relaxed_in": "r²SCAN", "starting_structure": "a calculated one from the Alexandria database"}, "values": {"resistivity_300K_microohm_cm": null}, "ground_state": {"method": "r²SCAN", "program": "dft", "energy_above_hull_meV_per_atom": 25, "magnetic_order": "ferromagnetic", "kind_of_order_is_decided_in_this_method": false}, "notes_on_the_results": {"notes": ["No value is given. PBEsol loses its moments, so the response would be of another state than the ground state's. Either state may be the real one.", "The remaining notes are on the crystal's structure and ground state.", "The magnetic order is undecided, since the lowest states are too close to rank with confidence. DFT often gives a metal weak moments that the real one lacks, so this one's may not be real."]}, "run_times": {"this_property": ["PBEsol single point (8 atoms, 24 k-points, spin-polarised): 22 s on 4 vCPUs (Intel Xeon).", "PBEsol relaxation (8 atoms, 120 k-points, 7 steps): 31 s on 4 vCPUs (Intel Xeon).", "PBEsol relaxation, 2 runs (8 atoms, 250 k-points): 15 s (5 steps) and 27 s (spin-polarised, 2 steps) on 16 vCPUs (Intel Xeon).", "Together these used 15 vCPU-minutes."]}}